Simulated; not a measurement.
{"formula": "V2O3", "space_group": "Iba2", "property": "effective masses", "method": {"name": "r²SCAN+U without spin–orbit coupling or phonons, as the bare bands' conductivity masses, averaged over each edge's carriers at 300 K", "program": "The DFT code and BoltzTraP2 26.3.1"}, "notes": ["A carrier's mass is the harmonic mean over directions.", "The distance to the next band is the least at one k-point, among the states within 0.1 eV of the edge.", "The moments are held in their order, which a real crystal may have lost at 300 K. Another order, even of nearly the same energy, can halve or double a heavy mass.", "These masses can depend strongly on the U, and with the same U two codes differed by a quarter in one of our tests. Real carriers in such a crystal may hop as small polarons, which are left out.", "Coordinates of k are in the reciprocal axes of the conventional cell.", "The remaining notes are on the crystal's structure and ground state.", "The crystal's structure is within 0.1 Å of space group Ibca.", "In our tests on oxides, the gap in r²SCAN with a U missed measured ones by 0.5 eV on average, and was about as often too wide as too narrow.", "r²SCAN+U can choose the wrong magnetic order, or give one to a crystal that really has none.", "With a U, an order of the d orbitals can distort a crystal far more than it really does."], "caution": "Some of these results are doubtful; see the notes after them.", "structure": {"cell": {"a": 9.404, "b": 9.488, "c": 9.328}, "sites": [["V", "4a", 0, 0, 0], ["V", "4b", 0, 0.5, 0.0611], ["V", "8c", 0.0017, 0.2492, 0.2802], ["V", "8c", 0.2168, 0.2499, 0.0297], ["V", "8c", 0.2489, 0.4688, 0.7807], ["O", "8c", 0.0931, 0.3915, 0.9057], ["O", "8c", 0.0944, 0.1076, 0.154], ["O", "8c", 0.1318, 0.3501, 0.6345], ["O", "8c", 0.1328, 0.1482, 0.4271], ["O", "8c", 0.1401, 0.1211, 0.8761], ["O", "8c", 0.1408, 0.3791, 0.1835]], "relaxed_in": "r²SCAN+U (U = 1 eV on V)", "starting_structure": "a calculated one from the Materials Project"}, "values": {"electron_mass_mₑ": 2.5, "electron_masses_by_direction_mₑ": {"along a": 2.4, "along c": 2.5, "along b": 2.8}, "electron_density_of_states_mass_mₑ": 2.4, "effective_density_of_conduction_states_at_300_K_per_cm3": 9.2e+19, "conduction_bottom_at": "zone-boundary point k = (0, 1, 0)", "distance_to_the_next_conduction_band_of_its_spin_eV": 0.17, "hole_mass_mₑ": 28, "hole_masses_by_direction_mₑ": {"along a": 25, "along b": 29, "along c": 30}, "hole_density_of_states_mass_mₑ": 20, "effective_density_of_valence_states_at_300_K_per_cm3": 2.2e+21, "valence_top_at": "near k = (0.3, 0.69, 0)", "distance_to_the_next_valence_band_of_its_spin_eV": 0.01}, "ground_state": {"method": "r²SCAN+U", "program": "dft", "energy_above_hull_meV_per_atom": 0, "magnetic_order": "antiferromagnetic", "kind_of_order_is_decided_in_this_method": false}, "notes_on_the_results": {"notes": ["The valence band comes within 0.02 eV of its top at a point near k = (0.3, 0.69, 0) too.", "HSE06 puts the valence top at zone-boundary point k = (0, 0.5, 0.5), so the holes' masses may differ from these.", "The gap of these bands, 0.92 eV, is well under HSE06's, 2.33, but HSE06 can overstate the gaps of such compounds, so either may be the nearer.", "The remaining notes are on the crystal's structure and ground state.", "The crystal's relaxation began in space group Ia-3 with 40 atoms in the primitive cell, and didn't keep that symmetry.", "The magnetic order is undecided, since the lowest states are too close to rank with confidence."], "on_the_method": {"known_error": "We have no test on magnets or on bands as narrow as its holes', whose masses depend strongly on the functional and the U, and whose real carriers often hop as small polarons."}}, "run_times": {"this_property": ["r²SCAN+U single point with band energies, 6 runs (40 atoms, 96 k-points, spin-polarised): from 57 s (bands at 1 k-point) to 4.9 min (bands at 320 k-points) on 16 vCPUs (AMD EPYC), summing to 17 min.", "BoltzTraP2, band interpolation and Boltzmann transport (40 atoms, 24 bands, 349 irreducible k-points): 12 s on 4 vCPUs (AMD EPYC).", "Together these used 4.6 vCPU-hours."]}}